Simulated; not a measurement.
{"formula": "Bi4GeTe7", "space_group": "P-3m1", "property": "cell", "units": {"volume": "Å³ per atom", "a": "Å", "c": "Å"}, "notes": ["A calculated cell leaves out zero-point and thermal expansion, unless its method names them.", "The starting structure is a calculated one from the Materials Project, with 12 atoms in the primitive cell.", "The real crystal has Ge and Bi partly mixed. This is an ordered model of it.", "A method without structure_from relaxed the crystal itself. Its time sums all of its runs on this crystal, with any search of magnetic orders. A method with structure_from starts from that ground state, whose runs its time leaves out, and so does one with relaxed_again_from, which then relaxes the crystal by its own method. Runs on elements and free atoms, which many crystals share, are mostly left out too. Machines differ, so like runs' times can differ severalfold. K-points are counted before symmetry."], "caution": "Some of these results are doubtful; see the notes after them.", "calculated": {"the local density approximation": [{"method": "LDA", "program": "our DFT code", "values": {"volume": 31.35, "a": 4.311, "c": 23.368}, "vCPU_hours": 0.24, "longest_run": "Our DFT code, LDA relaxation (12 atoms, 98 k-points, 7 steps): 39 s on 4 vCPUs (AMD EPYC)"}], "GGAs": [{"method": "AM05", "program": "VASP 6.6.1", "values": {"volume": 32.88, "a": 4.347, "c": 24.11}}, {"method": "BLYP", "program": "our DFT code", "caution": "Some of these results are doubtful; see the notes after them.", "values": {"volume": 56.63, "a": 4.532, "c": 38.2}, "vCPU_hours": 0.34, "longest_run": "Our DFT code, BLYP relaxation (12 atoms, 98 k-points, 27 steps): 2.4 min on 4 vCPUs (AMD EPYC)"}, {"method": "PBE", "program": "VASP 6.6.1", "values": {"volume": 34.99, "a": 4.41, "c": 24.923}}, {"method": "PBE", "program": "our DFT code", "values": {"volume": 35.11, "a": 4.411, "c": 24.998}, "vCPU_hours": 0.11, "longest_run": "Our DFT code, PBE relaxation (12 atoms, 98 k-points, 7 steps): 24 s on 4 vCPUs (AMD EPYC)"}, {"method": "PBEsol", "program": "our DFT code", "values": {"volume": 32.21, "a": 4.341, "c": 23.679}, "vCPU_hours": 0.16, "longest_run": "Our DFT code, PBEsol relaxation (12 atoms, 98 k-points, 7 steps): 30 s on 4 vCPUs (AMD EPYC)"}, {"method": "PBEsol", "program": "VASP 6.6.1", "values": {"volume": 32.24, "a": 4.343, "c": 23.684}}, {"method": "revPBE", "program": "our DFT code", "caution": "Some of these results are doubtful; see the notes after them.", "values": {"volume": 44.82, "a": 4.439, "c": 31.521}, "vCPU_hours": 0.27, "longest_run": "Our DFT code, revPBE relaxation (12 atoms, 98 k-points, 14 steps): 93 s on 4 vCPUs (AMD EPYC)"}, {"method": "RPBE", "program": "our DFT code", "caution": "Some of these results are doubtful; see the notes after them.", "values": {"volume": 42.54, "a": 4.453, "c": 29.728}, "vCPU_hours": 0.22, "longest_run": "Our DFT code, RPBE relaxation (12 atoms, 98 k-points, 11 steps): 49 s on 4 vCPUs (AMD EPYC)"}], "GGAs with dispersion forces": [{"method": "BEEF-vdW", "program": "VASP 6.6.1", "values": {"volume": 35.99, "a": 4.452, "c": 25.153}}, {"method": "optB86b-vdW", "program": "VASP 6.6.1", "values": {"volume": 33.31, "a": 4.381, "c": 24.052}}, {"method": "optB88-vdW", "program": "VASP 6.6.1", "values": {"volume": 34.25, "a": 4.418, "c": 24.32}}, {"method": "PBE+D3", "program": "our DFT code", "values": {"volume": 32.33, "a": 4.35, "c": 23.677}, "vCPU_hours": 0.13, "longest_run": "Our DFT code, PBE+D3 relaxation (12 atoms, 98 k-points, 7 steps): 29 s on 4 vCPUs (AMD EPYC)"}, {"method": "rev-vdW-DF2", "program": "VASP 6.6.1", "values": {"volume": 33.47, "a": 4.39, "c": 24.063}}, {"method": "revPBE+D3", "program": "our DFT code", "values": {"volume": 31.53, "a": 4.318, "c": 23.432}, "vCPU_hours": 0.2, "longest_run": "Our DFT code, revPBE+D3 relaxation (12 atoms, 98 k-points, 8 steps): 34 s on 4 vCPUs (AMD EPYC)"}, {"method": "rVV10", "program": "VASP 6.6.1", "values": {"volume": 35.03, "a": 4.465, "c": 24.341}}, {"method": "vdW-DF-cx", "program": "VASP 6.6.1", "values": {"volume": 32.55, "a": 4.353, "c": 23.797}}, {"method": "vdW-DF2", "program": "VASP 6.6.1", "values": {"volume": 38.63, "a": 4.589, "c": 25.42}}, {"method": "vdW-DF3-opt2", "program": "VASP 6.6.1", "values": {"volume": 33.24, "a": 4.384, "c": 23.96}}], "meta-GGAs": [{"method": "LAK", "program": "VASP 6.6.1", "values": {"volume": 37.31, "a": 4.503, "c": 25.496}}, {"method": "MS2", "program": "VASP 6.6.1", "values": {"volume": 32.54, "a": 4.334, "c": 24.003}}, {"method": "OFR2", "program": "VASP 6.6.1", "values": {"volume": 32.94, "a": 4.34, "c": 24.232}}, {"method": "revTPSS", "program": "VASP 6.6.1", "values": {"volume": 33.42, "a": 4.346, "c": 24.517}}, {"method": "r²SCAN", "program": "our DFT code", "values": {"volume": 34.77, "a": 4.383, "c": 25.077}, "vCPU_hours": 0.12, "longest_run": "Our DFT code, r²SCAN relaxation (12 atoms, 144 k-points, 5 steps): 14 s on 16 vCPUs (Intel Xeon)"}, {"method": "r²SCAN", "program": "VASP 6.6.1", "values": {"volume": 34.8, "a": 4.382, "c": 25.11}}, {"method": "r²SCAN", "program": "ABINIT 10.8.3", "values": {"volume": 34.76, "a": 4.385, "c": 25.048}}, {"method": "r²SCAN+D3", "program": "our DFT code", "values": {"volume": 33.51, "a": 4.359, "c": 24.439}, "vCPU_hours": 0.15, "longest_run": "Our DFT code, r²SCAN+D3 relaxation (12 atoms, 27 k-points, 6 steps): 16 s on 4 vCPUs (AMD EPYC)"}, {"method": "r²SCAN+D4", "program": "our DFT code", "values": {"volume": 33.87, "a": 4.367, "c": 24.613}, "vCPU_hours": 0.13, "longest_run": "Our DFT code, r²SCAN+D4 relaxation (12 atoms, 144 k-points, 4 steps): 36 s on 4 vCPUs (Intel Xeon)"}, {"method": "r²SCAN+rVV10", "program": "our DFT code", "values": {"volume": 33.51, "a": 4.359, "c": 24.436}, "vCPU_hours": 0.22, "longest_run": "Our DFT code, r²SCAN+rVV10 relaxation (12 atoms, 27 k-points, 7 steps): 22 s on 4 vCPUs (AMD EPYC)"}, {"method": "SCAN", "program": "VASP 6.6.1", "values": {"volume": 33.61, "a": 4.365, "c": 24.441}}], "hybrid functionals": [{"method": "B3LYP", "program": "our DFT code", "caution": "Some of these results are doubtful; see the notes after them.", "values": {"volume": 51.3, "a": 4.464, "c": 35.665}, "vCPU_hours": 3.0, "longest_run": "Our DFT code, B3LYP relaxation (12 atoms, 25 k-points, 17 steps): 4.3 min on 16 vCPUs (AMD EPYC)"}, {"method": "HSE06", "program": "our DFT code", "values": {"volume": 34.7, "a": 4.361, "c": 25.281}, "vCPU_hours": 1.4, "longest_run": "Our DFT code, HSE06 relaxation (12 atoms, 25 k-points, 7 steps): 93 s on 16 vCPUs (Intel Xeon)"}, {"method": "HSE06", "program": "VASP 6.6.1", "values": {"volume": 34.7, "a": 4.356, "c": 25.334}}, {"method": "HSE06+D3", "program": "our DFT code", "values": {"volume": 31.16, "a": 4.284, "c": 23.52}, "vCPU_hours": 1.1, "longest_run": "Our DFT code, HSE06+D3 relaxation (12 atoms, 25 k-points, 8 steps): 1.8 min on 16 vCPUs (AMD EPYC)"}, {"method": "HSEsol", "program": "our DFT code", "values": {"volume": 32.52, "a": 4.318, "c": 24.167}, "vCPU_hours": 3.3, "longest_run": "Our DFT code, HSEsol relaxation (12 atoms, 25 k-points, 7 steps): 6.2 min on 16 vCPUs (AMD EPYC)"}, {"method": "PBE0", "program": "our DFT code", "values": {"volume": 34.76, "a": 4.36, "c": 25.331}, "vCPU_hours": 1.8, "longest_run": "Our DFT code, PBE0 relaxation (12 atoms, 25 k-points, 7 steps): 2.3 min on 16 vCPUs (Intel Xeon)"}, {"method": "r²SCAN0", "program": "our DFT code", "values": {"volume": 34.41, "a": 4.354, "c": 25.148}, "vCPU_hours": 1.6, "longest_run": "Our DFT code, r²SCAN0 relaxation (12 atoms, 25 k-points, 7 steps): 3.8 min on 16 vCPUs (AMD EPYC)"}, {"method": "r²SCANh", "program": "our DFT code", "values": {"volume": 34.7, "a": 4.366, "c": 25.223}, "vCPU_hours": 0.59, "longest_run": "Our DFT code, r²SCANh relaxation (12 atoms, 25 k-points, 5 steps): 58 s on 16 vCPUs (AMD EPYC)"}]}, "without_a_value": [{"methods": ["r²SCAN-L in VASP"], "why": "It gave no result. The electrons did not reach self-consistency."}], "notes_on_the_results": {"notes_on_several_methods": [{"methods": ["BLYP", "revPBE", "RPBE", "B3LYP"], "note": "Its relaxation moved far from the starting structure, so its bonding may differ from the real crystal's."}, {"methods": ["BLYP", "revPBE", "RPBE", "B3LYP"], "note": "Its layers, chains or molecules are all but unbound in this functional, so its volume probably depends on where the relaxation stopped."}]}}